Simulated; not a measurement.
{"title": "On bare monoclinic HfO₂(-111), SOCl₂ hands one Cl to one Hf atom, while the rest of it bonds to an O atom", "sort": "barrier of a ligand's transfer to an oxide", "process": "A model of a step in thermal atomic layer etching. Materials and reagents are varied systematically, so this pair needn't be a known or workable etch.", "equation": "O* + SOCl₂ → O–SOCl* + Cl*", "notation": "A star marks what is bound to the surface. Each gas is the one written molecule, though some would condense or form dimers, as those of Al and Ga do strongly.", "surface": "bare monoclinic HfO₂(-111). The reacting atom is one of the top Hf atoms, chosen for its low coordination. It starts with 6 O as neighbours. Only paths that hand the ligand to that atom were searched.", "series": [{"series": "On oxides, SOCl₂ hands one Cl to a metal atom, while the rest of it bonds to an O atom", "what_changes": "the surface", "here": "bare monoclinic HfO₂(-111)"}, {"series": "On bare monoclinic HfO₂(-111), a reagent hands one Cl to one Hf atom, while the rest of it bonds to an O atom", "what_changes": "the reagent", "here": "SOCl₂"}], "method": {"slab": "The slab was cut from the bulk crystal, with 3 trilayers, of which the lowest is held. Its back is bare and relaxed. For this record DFT relaxed all but the 36 held atoms of the slab's 108 (Hf₃₆O₇₂), in a periodic cell of 11.87 by 12.09 Å at 114° (1.31 nm²) that is 25 Å high.", "dft": "Plane-wave PAW DFT, with a cutoff of 540 eV (around which the plane waves fade out), the Γ point alone, Gaussian smearing of 0.02 eV and a dipole correction. Each gas is one molecule in a box, at the same cutoff. Structures were converged on r²SCAN+rVV10's own forces, to 0.03 eV/Å unless a doubt says otherwise, by our optimiser, in which a learned potential only chooses the next point. Each energy is then a single point with a search for lower electronic states, magnetic ones included. The values in HSE06-D3(BJ), rev-vdW-DF2, RPBE and ωB97M-V are such single points on r²SCAN+rVV10's structures, and not those methods' own minima or saddles. RPBE has no dispersion term, so can put a state that dispersion binds, as it does a large adsorbed molecule, far too high.", "search": "Paths were searched with the potential PET-MAD (PET-MAD-S 1.6, learned from r²SCAN without spin), with D3(BJ) added. From 16 choices of reacting atoms it relaxed 224 poses with the bonds half made, tried to climb from 34 of them to saddles, and drove the bonds from 20 other starts, and found 19 paths, repeats included. The choices were of these sorts: S goes to a bridging O of the same Hf atom; S goes to a bridging O that isn't bonded to that Hf atom. 2 of the lowest paths were then tried in DFT. The record gives one that runs downhill from the gas if there is one, and otherwise the lowest, preferring those without side reactions. Each saddle has a negative curvature in DFT, and was followed down on both sides. A lower path, or another reaction altogether, may exist. The chosen path began with the reagent's centre already on the anion, so DFT also sought the way there, by drawing that bond apart.", "zero_point_terms": "They are harmonic, from the vibrations of 12 atoms at and around the reacting bonds, with all the others held.", "warnings": "The optimiser's points go through the program's interface for dynamics, which can warn of a trajectory's energy whenever the search jumps to an unrelated structure. A real change of electronic state at a given structure shows against its single point, and is then listed as a doubt."}, "known_errors": ["This sort of step hasn't been checked against measurements on surfaces.", "A search with twice the effort and another seed led DFT to a highest saddle or a product over 0.1 eV lower in 8 of 28 repeated cases (by up to 1.19 eV), and to another sort of outcome in 3. On bare oxides alone, it found a lower one in 4 of 7. A finer k-mesh changed 14 cases' energies by 0.003 eV on average (0.4% of their mean size), and by at most 0.01.", "Molecules and crystals passed our check of the changes between like cases, against measured or tabulated enthalpies, which include the vibrations that these energies lack. r²SCAN+rVV10's mean errors, with their shares of the enthalpies' mean size, were 0.17 eV (5%) for 19 sublimations of halides, 0.10 eV (9%) for 13 gaseous dimers and adducts, 0.31 eV (33%) for 9 gas reactions that each exchange two to four F for Cl (half of it from InF₃ alone) and 0.33 eV (35%) for 4 reactions that form gaseous acetylacetonates. In the first two groups its values mostly lie above the enthalpies. On r²SCAN+rVV10's structures the four shares were 4, 8, 50 and 52% in HSE06-D3(BJ); 11, 10, 39 and 46% in rev-vdW-DF2; 43, 42, 41 and 53% in RPBE; 4, 5, 35 and 24% in ωB97M-V.", "Energies are electronic ones, extrapolated to no smearing, with no zero-point, thermal or entropy terms and no spin–orbit coupling. They hold for this slab and coverage, and the slab's size wasn't varied for this case.", "Products in which the halogen has also taken the site of one of the surface's O weren't sought, so the series leave out the few that turned up. "], "doubts": ["Some of these results are doubtful; see the notes after them."], "reacting_bonds": {"site_and_mechanism": "S goes to a bridging O of the same Hf atom", "bonds_to_form": ["Cl112–Hf99", "S109–O106"], "bonds_to_break": ["S109–Cl112"], "bonds_free_to_break_or_stay": ["O106–Hf99"]}, "outcome": "One saddle was found on the path.", "values": [{"quantity": "barrier, for a later part of the step", "definition": "The energy of the saddle less that of the path's start.", "eV": {"r²SCAN+rVV10": 0.07, "HSE06-D3(BJ)": 0.1, "rev-vdW-DF2": 0.09, "RPBE": 0.13, "ωB97M-V": 0.11}, "agreement": "The slab's 4 methods with dispersion span 0.04 eV.", "zero_point_term_to_add_eV": {"r²SCAN+rVV10": -0.01}}, {"quantity": "saddle's energy from the gas, for a later part of the step", "definition": "The energy of the saddle less that of the reactants apart. It's negative where the saddle lies below the gas's level.", "eV": {"r²SCAN+rVV10": -1.24, "HSE06-D3(BJ)": -1.24, "rev-vdW-DF2": -0.94, "RPBE": 0.27, "ωB97M-V": -1.15}, "agreement": "The slab's 4 methods with dispersion agree on the sign, and span 0.30 eV, or 24% of r²SCAN+rVV10's value. RPBE, without dispersion, has the opposite sign to r²SCAN+rVV10.", "zero_point_term_to_add_eV": {"r²SCAN+rVV10": 0.03}}, {"quantity": "reverse barrier, for a part of the step", "definition": "The energy of the saddle less that of the path's end.", "eV": {"r²SCAN+rVV10": 1.99, "HSE06-D3(BJ)": 2.06, "rev-vdW-DF2": 1.72, "RPBE": 1.43, "ωB97M-V": 2.33}, "agreement": "The slab's 4 methods with dispersion span 0.61 eV, or 31% of r²SCAN+rVV10's value.", "zero_point_term_to_add_eV": {"r²SCAN+rVV10": -0.03}}, {"quantity": "largest rise, for a later part of the step", "definition": "Each method's own largest rise from one state to a later one, between the reactants and the products, among the states that it calculated. In r²SCAN+rVV10 it's from the path's start to the saddle.", "eV": {"r²SCAN+rVV10": 0.07, "HSE06-D3(BJ)": 0.1, "rev-vdW-DF2": 0.09, "RPBE": 0.27, "ωB97M-V": 0.11}, "agreement": "The slab's 4 methods with dispersion span 0.04 eV.", "zero_point_term_to_add_eV": {"r²SCAN+rVV10": -0.01}}, {"quantity": "adsorption energy", "definition": "The energy of the path's start less that of the reactants apart. It's negative where the gas binds. That state is a chemically bound adduct, with S109–O106 formed. Only places near the reacting sites were searched.", "eV": {"r²SCAN+rVV10": -1.31, "HSE06-D3(BJ)": -1.35, "rev-vdW-DF2": -1.03, "RPBE": 0.14, "ωB97M-V": -1.26}, "agreement": "The slab's 4 methods with dispersion agree on the sign, and span 0.32 eV, or 24% of r²SCAN+rVV10's value. RPBE, without dispersion, has the opposite sign to r²SCAN+rVV10.", "zero_point_term_to_add_eV": {"r²SCAN+rVV10": 0.03}}, {"quantity": "reaction energy", "definition": "The energy of the path's end less that of the reactants apart. It's negative where the step releases energy. The product is the minimum in which this path ends, and may not be the lowest.", "eV": {"r²SCAN+rVV10": -3.23, "HSE06-D3(BJ)": -3.3, "rev-vdW-DF2": -2.66, "RPBE": -1.16, "ωB97M-V": -3.48}, "agreement": "The slab's 4 methods with dispersion agree on the sign, and span 0.82 eV, or 25% of r²SCAN+rVV10's value. RPBE, without dispersion, has the same sign as r²SCAN+rVV10.", "zero_point_term_to_add_eV": {"r²SCAN+rVV10": 0.06}}], "rate_constants": {"about": "log₁₀ of rates in s⁻¹ over one saddle at one site, by harmonic transition-state theory. Each takes its method's energies, and r²SCAN+rVV10's quantum vibrations of the atoms that the zero-point terms cover, with those under 50 cm⁻¹ raised to that. The spread is that of the methods with dispersion. It isn't the whole error, since tunnelling, other paths, anharmonic motion and the other atoms' entropy are left out. None is given where a barrier is too low for the theory, or from a molecule that the method binds by under 3kT. They haven't been checked against measurements, and aren't rates of growth or etching.", "tables": [{"of": "From the path's start over the saddle. The molecule can desorb instead, so this doesn't rank gases by how readily they react. That saddle is only a later part's, and an earlier one may lie higher.", "rates": [{"celsius": 150, "log10_per_second": {"r²SCAN+rVV10": 11.7, "HSE06-D3(BJ)": 11.3, "rev-vdW-DF2": 11.4, "RPBE": null, "ωB97M-V": 11.2}, "spread_in_decades": 0.5}, {"celsius": 250, "log10_per_second": {"r²SCAN+rVV10": 11.9, "HSE06-D3(BJ)": 11.5, "rev-vdW-DF2": 11.6, "RPBE": null, "ωB97M-V": 11.4}, "spread_in_decades": 0.5}, {"celsius": 350, "log10_per_second": {"r²SCAN+rVV10": 12.0, "HSE06-D3(BJ)": 11.7, "rev-vdW-DF2": 11.8, "RPBE": null, "ωB97M-V": 11.6}, "spread_in_decades": 0.4}]}, {"of": "Backwards from the path's end over the saddle. That saddle is only a later part's, and an earlier one may lie higher.", "rates": [{"celsius": 150, "log10_per_second": {"r²SCAN+rVV10": -10.7, "HSE06-D3(BJ)": -11.5, "rev-vdW-DF2": -7.4, "RPBE": -4.0, "ωB97M-V": -14.7}, "spread_in_decades": 7.3}, {"celsius": 250, "log10_per_second": {"r²SCAN+rVV10": -6.2, "HSE06-D3(BJ)": -6.9, "rev-vdW-DF2": -3.6, "RPBE": -0.8, "ωB97M-V": -9.5}, "spread_in_decades": 5.9}, {"celsius": 350, "log10_per_second": {"r²SCAN+rVV10": -3.1, "HSE06-D3(BJ)": -3.7, "rev-vdW-DF2": -0.9, "RPBE": 1.4, "ωB97M-V": -5.9}, "spread_in_decades": 5.0}]}]}, "notes": ["The ligand lands beside the reacting atom, on Hf89, and not Hf99.", "A separate search over sites and conformers found no product of this equation alone that lies more than 0.05 eV below this path's."], "states": {"about": "All of these are r²SCAN+rVV10's, unless a key names another method. An atom's number is its place in the cell, and a bonded neighbour is any atom within about 1.3 times the sum of the covalent radii, which at a saddle can be a mere contact. Energies count from the surface before the step, with any arriving gas far away. An imaginary wavenumber is from DFT's curvature along a direction that the optimiser's model gave, so its size is a lower limit. A slab's gap and edges are those of the whole thin slab at its k-points, surface states and underside included, so they aren't the material's own. Where a molecule has no bound empty level, its LUMO is a state of its box. The dipole is the whole cell's, and is positive where its positive end is on top.", "in_order": [{"state": "the surface before the step", "is": "a minimum", "lengths_Å": {"O106–Hf99": 1.97}, "bonded_neighbours_Å": {"Hf99": "O106 1.97, O75 1.99, O96 2.11, O78 2.24, O102 2.26, O105 2.26", "O106": "Hf82 1.97, Hf99 1.97"}, "bader_charges_e": {"Hf99": 2.69, "O106": -1.25}, "gap_eV": {"r²SCAN+rVV10": 4.56, "HSE06-D3(BJ)": 5.67}, "band_edges_from_the_vacuum_eV": {"r²SCAN+rVV10": {"highest_filled": -6.86, "lowest_empty": -2.3}, "HSE06-D3(BJ)": {"highest_filled": -7.54, "lowest_empty": -1.87}}, "dipole_e_Å": 0.0}, {"state": "the arriving gas", "is": "a molecule of SOCl₂", "lengths_Å": {"S109–Cl112": 2.09}, "bonded_neighbours_Å": {"S109": "O110 1.44, Cl111 2.09, Cl112 2.09", "Cl112": "S109 2.09"}, "bader_charges_e": {"S109": 1.76, "Cl112": -0.27}, "homo_lumo_gap_eV": {"r²SCAN+rVV10": 4.44, "HSE06-D3(BJ)": 5.38}}, {"state": "the path's start", "is": "a minimum", "energy_eV": -1.31, "lengths_Å": {"Cl112–Hf99": 2.72, "S109–O106": 1.8, "S109–Cl112": 2.24, "O106–Hf99": 2.16}, "bonded_neighbours_Å": {"Hf99": "O96 2.04, O75 2.05, O78 2.14, O106 2.16, O105 2.22, O102 2.24, Cl112 2.72", "O106": "S109 1.80, Hf82 2.10, Hf99 2.16", "S109": "O110 1.49, O106 1.80, Cl112 2.24, Cl111 2.28", "Cl112": "S109 2.24, Hf99 2.72"}, "bader_charges_e": {"Hf99": 2.71, "O106": -1.2, "S109": 1.85, "Cl112": -0.35, "sum over the atoms from the gas": -0.26}, "gap_eV": {"r²SCAN+rVV10": 2.46, "HSE06-D3(BJ)": 3.39}, "dipole_e_Å": -0.67, "other_bonds_since_the_reactants": "Hf88–O110 formed"}, {"state": "the saddle", "is": "a saddle", "energy_eV": -1.24, "lengths_Å": {"Cl112–Hf99": 2.55, "S109–O106": 1.65, "S109–Cl112": 2.59, "O106–Hf99": 2.26}, "angles_deg": {"S109–Cl112–Hf99": 82, "O106–Hf99–Cl112": 68, "Cl112–S109–O106": 76, "Hf99–O106–S109": 119}, "imaginary_wavenumber_per_cm": 133, "bonded_neighbours_Å": {"Hf99": "O96 2.05, O75 2.09, O78 2.12, O105 2.19, O102 2.26, O106 2.26, Cl112 2.55", "O106": "S109 1.65, Hf82 2.15, Hf99 2.26", "S109": "O110 1.49, O106 1.65, Cl111 2.31", "Cl112": "Hf99 2.55"}, "bader_charges_e": {"Hf99": 2.71, "O106": -1.29, "S109": 2.01, "Cl112": -0.51, "sum over the atoms from the gas": -0.2}, "gap_eV": {"r²SCAN+rVV10": 1.84, "HSE06-D3(BJ)": 2.74}, "dipole_e_Å": -0.78, "other_bonds_since_the_reactants": "Hf88–O110 formed"}, {"state": "the path's end", "is": "a minimum", "energy_eV": -3.23, "lengths_Å": {"Cl112–Hf99": 3.22, "S109–O106": 1.53, "S109–Cl112": 5.17, "O106–Hf99": 2.4}, "bonded_neighbours_Å": {"Hf99": "O78 2.04, O75 2.06, O96 2.08, O102 2.15, O105 2.18, O106 2.40, Cl111 2.92", "O106": "S109 1.53, Hf82 2.26, Hf99 2.40", "S109": "O110 1.47, O106 1.53, Cl111 2.19", "Cl112": "Hf89 2.50"}, "bader_charges_e": {"Hf99": 2.72, "O106": -1.39, "S109": 2.28, "Cl112": -0.71, "sum over the atoms from the gas": -0.1}, "gap_eV": {"r²SCAN+rVV10": 2.99, "HSE06-D3(BJ)": 4.03}, "dipole_e_Å": -0.02, "other_bonds_since_the_reactants": "Hf88–O110, Hf89–Cl112 and Hf99–Cl111 formed"}]}, "structures": {"about": "Positions in Å of the reacting groups and the atoms that hold them, with the vacuum along +z. The minima and saddles are r²SCAN+rVV10's. The slab is periodic in its plane, so two bonded atoms may be printed a cell apart.", "the path's start": "O75 -0.30 2.55 12.35; O78 -3.02 3.54 12.62; Hf82 1.49 1.71 13.22; Hf88 1.98 5.62 13.44; Hf89 -4.26 1.98 13.34; O96 -0.03 5.08 13.54; Hf99 -1.28 3.50 13.87; O102 -2.39 1.58 14.24; O105 -2.38 5.39 14.27; O106 0.51 2.70 14.78; S109 1.14 3.57 16.22; O110 1.76 4.70 15.48; Cl111 1.53 4.56 18.24; Cl112 -1.03 4.01 16.53", "the saddle": "O75 -0.28 2.54 12.38; O78 -3.02 3.55 12.63; Hf82 1.51 1.69 13.18; Hf88 1.98 5.61 13.44; Hf89 -4.26 1.97 13.33; O96 -0.03 5.07 13.56; Hf99 -1.32 3.52 13.90; O102 -2.38 1.56 14.19; O105 -2.38 5.41 14.25; O106 0.58 2.72 14.82; S109 1.22 3.48 16.13; O110 1.77 4.70 15.47; Cl111 1.18 4.53 18.19; Cl112 -1.34 3.72 16.44", "the path's end": "O75 -0.23 2.63 12.39; O78 -2.99 3.56 12.63; Hf82 1.56 1.68 13.14; Hf88 2.00 5.64 13.41; Hf89 -4.25 2.03 13.46; O96 0.01 5.07 13.63; Hf99 -1.36 3.52 13.85; O102 -2.16 1.54 14.11; O105 -2.35 5.43 14.25; O106 0.60 2.66 14.94; S109 1.14 3.50 16.08; O110 1.85 4.68 15.56; Cl111 -0.86 4.20 16.65; Cl112 -4.00 3.16 15.67"}, "notes_on_the_results": {"doubts": ["The bond S109–O106 is already made at the path's start, so the reagent is chemically bound there. No saddle was located for that bond's forming."]}, "run_times": ["search for a molecule's low forms with the learned potential OrbMol-v2 (4 atoms): 10 s on 8 vCPUs (AMD EPYC).", "search for the step's paths with the learned potential PET-MAD and D3(BJ) (112 atoms): 4,793 s on 16 vCPUs (Intel Xeon).", "r²SCAN+rVV10 relaxation, with the learned potential PET-MAD choosing the steps, 8 runs (108 to 112 atoms): 37 to 107 s each on 16 vCPUs (AMD EPYC, Intel Xeon).", "r²SCAN+rVV10 single point, with a search for lower electronic states, 11 runs (108 to 112 atoms): 82 to 312 s each on 16 vCPUs (AMD EPYC, Intel Xeon).", "r²SCAN+rVV10 relaxation of a molecule in the DFT code, with the learned potential PET-MAD choosing the steps (4 atoms): 15 s on 8 vCPUs (AMD EPYC).", "r²SCAN+rVV10 single point of a molecule in the DFT code, with a search for lower electronic states (4 atoms): 20 s on 8 vCPUs (AMD EPYC).", "r²SCAN+rVV10 search for saddles and their ends in the DFT code, with the learned potential PET-MAD choosing the steps, 2 runs (112 atoms): 856 to 2,128 s each on 16 vCPUs (AMD EPYC).", "search for the lowest product with the learned potential PET-MAD and D3(BJ) (112 atoms): 617 s on 16 vCPUs (AMD EPYC).", "rev-vdW-DF2 single point of a molecule in the DFT code, with a search for lower electronic states (4 atoms): 13 s on 8 vCPUs (AMD EPYC).", "RPBE single point of a molecule in the DFT code, with a search for lower electronic states (4 atoms): 8 s on 8 vCPUs (AMD EPYC).", "HSE06-D3(BJ) single point of a molecule in the DFT code, with a search for lower electronic states (4 atoms): 15 s on 8 vCPUs (AMD EPYC).", "ωB97M-V single point of a molecule in the DFT code, with a search for lower electronic states (4 atoms): 36 s on 8 vCPUs (AMD EPYC).", "rev-vdW-DF2 single point, with a search for lower electronic states (108 atoms): 42 s on 16 vCPUs (AMD EPYC).", "RPBE single point, with a search for lower electronic states (108 atoms): 46 s on 16 vCPUs (AMD EPYC).", "HSE06-D3(BJ) single point, with a search for lower electronic states (108 atoms): 19 s on one H200.", "ωB97M-V single point, with a search for lower electronic states (108 atoms): 47 s on one H200.", "rev-vdW-DF2 single points on 3 structures in the DFT code, with a search for lower electronic states (112 atoms): 142 s on 16 vCPUs (AMD EPYC).", "RPBE single points on 3 structures in the DFT code, with a search for lower electronic states (112 atoms): 218 s on 16 vCPUs (Intel Xeon).", "HSE06-D3(BJ) single points on 3 structures in the DFT code, with a search for lower electronic states (112 atoms): 2,683 s on 16 vCPUs (Intel Xeon).", "ωB97M-V single points on 3 structures in the DFT code, with a search for lower electronic states (112 atoms): 12,202 s on 16 vCPUs (Intel Xeon).", "r²SCAN+rVV10 force constants by finite differences in the DFT code, 4 runs (108 to 112 atoms): 482 to 1,328 s each on 16 vCPUs (AMD EPYC, Intel Xeon).", "r²SCAN+rVV10 force constants by finite differences in the DFT code (4 atoms): 59 s on 8 vCPUs (AMD EPYC)."]}